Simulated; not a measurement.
{"formula": "Hf2Te3", "space_group": "R-3", "property": "vacancy", "of": {"defect": "Hf vacancy", "site": ["Hf", "3a", 0, 0, 0], "charge": 0}, "method": {"name": "r²SCAN+rVV10 supercell, relaxed in a fixed cell", "program": "dft", "known_error": "In 25 pure metals the vacancy's energy was 0.3 eV from the measured one on average and up to 1.1 eV off; no alloy or metallic compound was checked, and of magnetic compounds only two oxides, whose O vacancies were 0.3 and 0.9 eV too high."}, "notes": ["It is in a supercell of 50 atoms that repeats every 10.4 Å.", "Its cell was run without spin, so no moment was looked for.", "In the compound the chemical potential of Hf is at most its element's, and wherever it is lower, the vacancy costs less by as much.", "An element's sites are numbered in the order in which the structure lists them.", "The values leave out spin–orbit coupling."], "values": {"formation_energy_with_its_atom_put_in_its_element_eV": 0.08, "the_same_with_no_atom_moved_eV": 0.3, "element_as": "hcp Hf (space group P6_3/mmc)", "change_of_net_moment_muB": null}, "structure": {"cell": {"a": 6.965, "c": 19.687}, "sites": [["Hf", "3a", 0, 0, 0], ["Hf", "3b", 0, 0, 0.5], ["Hf", "6c", 0, 0, 0.1605], ["Te", "18f", 0.0022, 0.3486, 0.9213]], "relaxed_in": "r²SCAN+rVV10", "starting_structure": "a calculated one from the Materials Project"}, "ground_state": {"method": "r²SCAN+rVV10", "program": "dft", "energy_above_hull_meV_per_atom": 11, "magnetic_order": "none"}, "notes_on_the_results": {"notes": ["Of the sites that DFT relaxed, the cheapest is Hf1.", "Relaxing moves the nearest atoms: 6 Te by 0.06 Å inwards; 2 Hf by 0.07 Å outwards.", "A learned potential (PET-OMat) gave DFT its first guesses, and found no other low minimum by pushing the atoms around this vacancy. Also relaxed: Hf2, 0.69 eV higher (its largest move is Te's 0.10 Å). That comparison is only on the relaxation's coarser k-points. A further site was relaxed only with that potential, which puts Hf3 higher, though it can misrank them."]}, "run_times": {"this_property": ["The learned potential PET-OMat, relaxations of a supercell with a vacancy (49 atoms, 3 defect positions): 34 s on 16 vCPUs (AMD EPYC).", "r²SCAN+rVV10 relaxation in a fixed cell, 2 runs (49 atoms, 18 k-points, 4 steps): 53 to 61 s each on 16 vCPUs (AMD EPYC).", "r²SCAN+rVV10 relaxation in a fixed cell (50 atoms, 18 k-points, 4 steps): 5 s on one H100 GPU.", "r²SCAN+rVV10 single point, 2 runs (10 atoms): 25 s (90 k-points) and 5.0 min (600 k-points) on 4 vCPUs (Intel Xeon 6975P-C).", "r²SCAN+rVV10 single point, 2 runs (49 atoms): 3 s (18 k-points) and 8 s (120 k-points) on one H100 GPU.", "r²SCAN+rVV10 single point (49 atoms, 18 k-points): 72 s on 16 vCPUs (Intel Xeon).", "Together these used 81 vCPU-minutes and 16 s of an H100.", "Its runs, timed or not, include those on the perfect crystal, but not any shared ones behind its element's energy."]}}